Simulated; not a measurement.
{"formula": "RbLiPdF6", "space_group": "P312", "property": "effective masses", "method": {"name": "r²SCAN without spin–orbit coupling or phonons, as the bare bands' conductivity masses, averaged over each edge's carriers at 300 K", "program": "The DFT code and BoltzTraP2 26.3.1"}, "notes": ["A carrier's mass is the harmonic mean over directions.", "The distance to the next band is the least at one k-point, among the states within 0.1 eV of the edge.", "Coordinates of k are in the reciprocal axes of the conventional cell.", "The remaining notes are on the crystal's structure and ground state.", "In our tests on compounds of Rh, Ir, Pd, Pt or Au with oxygen or a halogen, the gap in r²SCAN was typically 30 to 50% narrower than HSE06's, which may itself be too wide."], "caution": "Some of these results are doubtful; see the notes after them.", "values": {"electron_mass_mₑ": 20, "electron_masses_by_direction_mₑ": {"in the ab plane": 16, "along c": 37}, "electron_density_of_states_mass_mₑ": 21, "effective_density_of_conduction_states_at_300_K_per_cm3": 2.4e+21, "conduction_bottom_at": "near k = (0.66, −0.33, 0.06)", "distance_to_the_next_conduction_band_eV": 0.01, "hole_mass_mₑ": 19, "hole_masses_by_direction_mₑ": {"in the ab plane": 17, "along c": 29}, "hole_density_of_states_mass_mₑ": 24, "effective_density_of_valence_states_at_300_K_per_cm3": 2.9e+21, "valence_top_at": "M", "distance_to_the_next_valence_band_eV": 0.0}, "structure": {"cell": {"a": 5.202, "c": 6.21}, "sites": [["Rb", "1a", 0, 0, 0], ["Li", "1d", "1/3", "2/3", 0.5], ["Pd", "1f", "2/3", "1/3", 0.5], ["F", "6l", 0.3729, 0.0182, 0.6737]], "relaxed_in": "r²SCAN", "starting_structure": "a calculated one from the Alexandria database"}, "ground_state": {"method": "r²SCAN", "program": "dft", "energy_above_hull_meV_per_atom": 23, "magnetic_order": "none"}, "notes_on_the_results": {"on_the_method": {"known_error": "We have no test on bands as narrow as its electrons' and holes', whose masses depend strongly on the functional, and whose real carriers often hop as small polarons."}}, "run_times": {"this_property": ["r²SCAN single point with band energies, 3 runs (9 atoms, 81 k-points): from 6 s (bands at 1 k-point) to 10 s (bands at 55 k-points) on 4 vCPUs (AMD EPYC), summing to 23 s.", "r²SCAN single point with band energies, 2 runs (9 atoms, 81 k-points, bands at 320 k-points): 6 to 7 s each on 16 vCPUs (AMD EPYC).", "BoltzTraP2, band interpolation and Boltzmann transport (9 atoms, 5 bands, 97 irreducible k-points): 4 s on 4 vCPUs (AMD EPYC).", "Together these used 5.3 vCPU-minutes."]}}